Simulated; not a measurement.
{"formula": "TbCu4Au", "space_group": "F-43m", "property": "optical response and colour of a metal", "method": {"name": "r²SCAN", "program": "our DFT code", "known_error": "In our tests on 21 metals, its reflectance near 633 nm missed the measured one by 4 percentage points in the median, but by 19 to 28 in copper, TiN and AuAl₂, and in an earlier test by 38 in VN."}, "notes": ["The spectrum is that of independent particles, without local fields or spin–orbit coupling. The free electrons' damping isn't calculated, but taken as 0.1 eV. The transitions between bands are smeared by 0.1 eV, and their lifetimes, which would smooth peaks and dips, are left out.", "A reflectance is a flat surface's at normal incidence, and the colour is that of its mirror reflection in daylight. They and ε are means over polarisations. The film is free-standing and has that mean ε, and the sunlight is AM1.5G. The sphere is far smaller than the wavelength, and a value for a range is a mean over photon energy. The dip is the lowest clear local minimum from 390 to 750 nm, and its place is only rough.", "r²SCAN puts the filled d bands of Cu too high, so any transitions from them begin too low, in a true metal by some tenths of an eV. The 4f electrons of Tb are held in the core, so every transition from or to them is missing.", "The lowest plasmon is taken as the first energy at which ε₁ rises through zero with an ε₂ under 2, or under 5 if that zero is sharp. The strongest peak of energy loss can lie far higher. Over 8 eV ε₁ often grazes zero, so the plasmon can be many eV wide, and another zero could have counted. Its energy hasn't been tested against measurement.", "The remaining notes are on the crystal's structure and ground state.", "Tb is calculated as trivalent, with its 4f electrons held in the core, so their moment and levels are left out. Its PAW file is pslibrary's, regenerated with an added f projector that was set by agreement with VASP.", "The ground state's values with spin–orbit coupling are our DFT code's without it, plus the changes that VASP finds in r²SCAN, since our DFT code can't add it with our PAW files that hold 4f electrons in the core."], "values": {"unscreened_plasma_energy_of_free_electrons_eV": 3.44, "lowest_plasmon_eV": 10.25, "interband_onset_eV": null, "reflectance_percent": {"450 nm": 54, "550 nm": 52, "633 nm": 39, "650 nm": 39}, "permittivity_at_633_nm": {"ε1": 5.7, "ε2": 12}, "dip_in_reflectance": {"wavelength_nm": 740, "reflectance_percent": 38}, "interband_ε2": {"0.5 eV": 165, "0.75 eV": 54, "1 eV": 25, "1.25 eV": 7.6, "1.5 eV": 6.3, "2 eV": 12, "3 eV": 12, "5 eV": 7.6}, "colour_CIELAB": {"L*": 76, "a*": -10, "b*": -5, "C*": 11}, "sunlight_absorbed_by_an_opaque_piece_percent": 39, "daylight_through_a_10_nm_film_percent": 23, "absorption_of_a_small_sphere_in_water_um2_per_um3": {"400 to 700 nm": 16, "700 to 1350 nm": 9.3}, "mean_interband_ε2_from_800_to_2500_nm": 39}, "structure": {"cell": {"a": 7.065}, "sites": [["Tb", "4a", 0, 0, 0], ["Cu", "16e", 0.624, 0.624, 0.624], ["Au", "4c", 0.25, 0.25, 0.25]], "relaxed_in": "r²SCAN", "starting_structure": "a calculated one from the Materials Project"}, "ground_state": {"method": "r²SCAN", "program": "our DFT code", "energy_above_hull_meV_per_atom": 0, "magnetic_order_without_4f_moments": "none"}, "notes_on_the_results": {"notes": ["The mean ε₁ first rises through zero at 1.64 eV, but with an ε₂ of 8.3 that is too damped to count as a plasmon. The lowest zero that is sharp, or has little loss, is the plasmon at 10.25 eV.", "Up to 8 eV, the mean ε₂ of the transitions between bands has local peaks of 24 at 2.3 eV and 9.7 at 4.2 eV. It is already over 1 at 0.3 eV, the lowest energy that is looked at, so no onset is given. A clear window, in which it stays under 1 just above the plasmon, is looked for only where the plasmon lies under 5 eV.", "Between 0.5 and 5 eV, a small sphere of it in water absorbs with its most prominent peak at 1.54 eV, where its cross-section for each volume is 24 μm² per μm³ and ε is −3.8 + 6.9i. By 5 eV that cross-section has risen further, to 54. The sphere's plasmon needs ε₁ near −3.5 and a small ε₂."]}, "run_times": {"this_property": ["Our DFT code, r²SCAN single point with independent-particle optics (6 atoms, 9×9×9 k-mesh, 33 empty bands): 14 min on 4 vCPUs (AMD EPYC)."]}}